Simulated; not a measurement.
{"formula": "V3Ge", "space_group": "Pm-3n", "property": "relaxed structure and ground state", "method": {"name": "LDA", "program": "dft", "in_general": "The crystal is relaxed with density functional theory in a plane-wave PAW code, using LDA, the local density approximation, with spin. DFT starts from a learned potential's guess (PET-MAD or PET-OMat) where that lies near the starting structure, and from the starting structure too where the guess goes far. A few collinear magnetic orders are tried wherever a moment survives, and the relaxation keeps the starting symmetry unless such an order lowers it. All this is at 0 K, for perfectly ordered crystals, without zero-point energy, spin–orbit coupling, a Hubbard U or long-range dispersion forces.", "caveats": ["Its PAW files were made for PBE, and in tests two programs' LDA formation energies typically differed by 0.01 eV per atom, and by 0.02 in oxides."]}, "values": {"volume_Å3_per_atom": 12.64, "density_g_per_cm3": 7.41, "formation_energy_eV_per_atom": -0.389, "band_gap_eV": 0.0, "magnetic_order": "none"}, "structure": {"cell": {"a": 4.659}, "sites": [["V", "6c", 0.25, 0, 0.5], ["Ge", "2a", 0, 0, 0]], "relaxed_in": "LDA", "starting_structure": "a measured one from the Crystallography Open Database", "before_relaxation": {"space_group": "Pm-3n", "cell": {"a": 4.775}, "sites": [["V", "6c", 0.25, 0, 0.5], ["Ge", "2a", 0, 0, 0]]}}, "measured": ["Measured at an unlisted temperature: a = 4.775 Å (Soviet Physics - Solid State (New York) 20, 2090, 1978; COD 1538974). The relaxed volume is 7.1% smaller."], "notes_on_the_results": {"notes": ["Relaxed V₃Ge: space group Pm-3n, 8 atoms in the primitive cell, 12.64 Å³ per atom, 7.41 g/cm³", "Neighbours: V has 10 V (2 at 2.33 and 8 at 2.85 Å) and 4 Ge at 2.60 Å. Ge has 12 V at 2.60 Å [icosahedron].", "Formation energy: −0.389 eV per atom, from bcc V (space group Im-3m) and Ge (space group Fd-3m).", "Magnetism: no moments. No lower state came from starting with parallel or opposed spins.", "Band gap (LDA): none, so it is a metal. The density of states at the Fermi level, averaged over about 0.1 eV, is 1.90 per eV per atom."]}, "run_times": {"this_calculation": ["LDA single point, 11 runs: from 3 s (8 atoms, 500 k-points, light settings) to 2.7 min (16 atoms, 250 k-points, spin-polarised, light settings) on 4 vCPUs (Intel Xeon), summing to 6.6 min.", "LDA single point (16 atoms, 6×6×6 k-mesh, spin-polarised, light settings): 9 s on 16 vCPUs (AMD EPYC).", "LDA relaxation (8 atoms, 500 k-points, 3 steps): 11 s on 4 vCPUs (Intel Xeon).", "LDA single point with band energies, 2 runs (8 atoms, 500 k-points, bands at 85 k-points): 9 to 10 s each on 4 vCPUs (Intel Xeon).", "Together these used 31 vCPU-minutes."]}}